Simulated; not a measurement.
{"formula": "CaFeO3", "space_group": "P-1", "property": "electric field gradients and quadrupole couplings", "method": {"name": "r²SCAN+U (U = 2.5 eV on Fe)", "program": "dft", "known_error": "In our tests on 74 crystals, none a known magnet or with a U, 83 quadrupole couplings lay typically 10% from the measured ones, but small ones can be far off, and in four salts with nearly degenerate d orbitals Fe's Mössbauer splittings were mostly 1.6 to 3 times too large."}, "notes": ["The gradients are for atoms at rest. Vzz is the tensor's principal value of largest size. A coupling is the size of eQVzz/h, for the isotope's tabulated quadrupole moment Q (Stone, IAEA, INDC(NDS)-0833, 2021). A site's number counts its element's sites in the structure's order.", "The gradients are those of the magnetic state, whose order, uneven filling of the orbitals or slight distortion can give a site a gradient or an asymmetry that the structure's symmetry forbids. Where it makes a site's atoms differ, the largest is given. An NQR line leaves out the hyperfine field of that order, which would split it.", "The remaining notes are on the crystal's structure and ground state.", "In our tests on oxides, the gap in r²SCAN with a U missed measured ones by 0.5 eV on average, and was about as often too wide as too narrow.", "r²SCAN+U can choose the wrong magnetic order, or give one to a crystal that really has none."], "caution": "Some of these results are doubtful; see the notes after them.", "values": {"sites": {"Ca": {"Vzz_1e21_V_per_m2": 3.73, "asymmetry": 0.61, "isotope": "43Ca", "quadrupole_coupling_size_MHz": 3.68, "highest_NQR_line_MHz": 0.758}, "Fe1": {"Vzz_1e21_V_per_m2": -4.46, "asymmetry": 0.75}, "Fe2": {"Vzz_1e21_V_per_m2": 6.71, "asymmetry": 0.57}, "O1": {"Vzz_1e21_V_per_m2": -8.0, "asymmetry": 0.21, "Vzz_axis": "at 86° to its shortest bond (to Fe)", "isotope": "17O", "quadrupole_coupling_size_MHz": 4.95, "highest_NQR_line_MHz": 1.47}, "O2": {"Vzz_1e21_V_per_m2": 6.39, "asymmetry": 0.77, "Vzz_axis": "towards a neighbouring Fe", "isotope": "17O", "quadrupole_coupling_size_MHz": 3.96, "highest_NQR_line_MHz": 1.09}, "O3": {"Vzz_1e21_V_per_m2": 6.36, "asymmetry": 0.91, "Vzz_axis": "towards a neighbouring Fe", "isotope": "17O", "quadrupole_coupling_size_MHz": 3.94, "highest_NQR_line_MHz": 1.06}}}, "structure": {"cell": {"a": 5.072, "b": 5.363, "c": 5.576, "alpha": 62.11, "beta": 73.2, "gamma": 85.7}, "sites": [["Ca", "2i", 0.2016, 0.6639, 0.6535], ["Fe", "1a", 0, 0, 0], ["Fe", "1d", 0.5, 0, 0], ["O", "2i", 0.1772, 0.0626, 0.2274], ["O", "2i", 0.1881, 0.6829, 0.0714], ["O", "2i", 0.3692, 0.2166, 0.697]], "relaxed_in": "r²SCAN+U (U = 2.5 eV on Fe)", "starting_structure": "a guess, made by putting other elements into a known structure and scaling its cell"}, "ground_state": {"method": "r²SCAN+U", "program": "dft", "energy_above_hull_meV_per_atom": 137, "magnetic_order": "antiferromagnetic"}, "notes_on_the_results": {"notes": ["By Löwdin's projections, O1's p orbital along the axis of Vzz holds 1.78 electrons, and the two across it 1.60 each on average; O2's p orbital along the axis of Vzz holds 1.55 electrons, and the two across it 1.73 each on average; O3's p orbital along the axis of Vzz holds 1.56 electrons, and the two across it 1.73 each on average. These counts move charge from anions to cations, so they compare only between sites with like neighbours, and to about 0.03 electron. In our tests an imbalance of under 0.2 electron followed the gradient poorly.", "Where the asymmetry is near 1, Vzz's sign and axis say little.", "The remaining notes are on the crystal's structure and ground state.", "The crystal's relaxation began in space group P6_3/mmc with 10 atoms in the primitive cell, and didn't keep that symmetry.", "The crystal lies 137 meV per atom above another structure of this formula, one from the Materials Project in space group Pnma.", "The electrons with a U may settle in several states, and this is the lowest that a search found in this cell."]}, "run_times": {"this_property": ["r²SCAN+U single point with electric field gradients (20 atoms, 168 k-points, spin-polarised): 82 s on 16 vCPUs (Intel Xeon).", "r²SCAN+U single point (20 atoms, 168 k-points, spin-polarised): 68 s on 16 vCPUs (Intel Xeon).", "Together these used 40 vCPU-minutes."]}}